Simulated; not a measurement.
{"formula": "Sr3Al3Ge2SbO14", "space_group": "P321", "property": "large polarons", "method": {"name": "r²SCAN, by Fröhlich's model and Feynman's solution of it, from the band masses, the Born charges and the vibrations at Γ", "program": "dft", "known_error": "In our tests on six simple semiconductors and halides, the electrons' coupling lay within 20% of the value that follows from measurements in five (listed by Devreese, arXiv:cond-mat/0004497) and was half of it in CuCl (whose measured phonon we took from memory), and holes, edges of d or f bands and compounds of Pb, Bi or Po weren't tested."}, "notes": ["Spin–orbit coupling is left out. Where the edge is made of the p, d or f levels of Sb, it can change a mass severalfold, and the other values change with the mass.", "Masses are in electron masses, at the polar phonons' energy from each band edge, and α is the Fröhlich coupling. The model leaves out short-range forces, which can trap a carrier whatever its α.", "Here k is in the reciprocal vectors of the cell that is given.", "The remaining notes are on the crystal's structure and ground state.", "The gap in r²SCAN is typically 20 to 30% too narrow, by our tests."], "structure": {"cell": {"a": 8.311, "c": 5.051}, "sites": [["Sr", "3e", 0.4259, 0, 0], ["Al", "3f", 0.7512, 0, 0.5], ["Ge", "2d", "1/3", "2/3", 0.4771], ["Sb", "1a", 0, 0, 0], ["O", "2d", "1/3", "2/3", 0.8167], ["O", "6g", 0.0969, 0.2194, 0.7633], ["O", "6g", 0.1586, 0.6998, 0.3339]], "relaxed_in": "r²SCAN", "starting_structure": "a calculated one from the Materials Cloud three-dimensional crystals database, as copied in the data set Massive Atomic Diversity"}, "values": {"electron_frohlich_coupling": 2.69, "electron_polaron_binding_meV": 142, "electron_polaron_mass_m_e": 0.76, "hole_frohlich_coupling": 8.6, "hole_polaron_binding_meV": null, "hole_polaron_mass_m_e": null, "mean_longitudinal_polar_phonon_meV": 51}, "ground_state": {"method": "r²SCAN", "program": "dft", "energy_above_hull_meV_per_atom": 0, "magnetic_order": "none"}, "notes_on_the_results": {"notes": ["ε∞ is 3.06 and ε₀ is 10.5, and 1/ε∞ − 1/ε₀, as a mean over directions, is 0.231. The longitudinal polar modes that screen most lie between 17 and 108 meV. One mean stands for them only roughly.", "Electrons, at Γ: the conductivity mass is 0.44, and α uses ⟨√m⟩² = 0.44. Summed over the polar modes, α is 2.69, and with a mean phonon of 51 meV the length √(ħ/2mω) is 13.0 Å. The polaron is bound by 142 meV, and its mass is 0.76.", "Holes, at a point near k = (0, 0, 0.36): the conductivity mass is 4.2, and α uses ⟨√m⟩² = 4.6. Summed over the polar modes, α is 8.60, and with a mean phonon of 52 meV the length √(ħ/2mω) is 4.0 Å. The polaron is bound by 558 meV, and its mass is 440. With the band's anisotropy, the coupling is taken to add to the polaron's mass as α = 9.87 would in a round band. The polaron's binding and mass count as no value, since so strongly coupled a carrier may well trap itself and hop, which a large polaron's model doesn't describe. Another valley at a point near k = (0.37, 0, 0), 0.07 eV further from the gap, is left out."]}, "run_times": {"this_property": ["r²SCAN DFPT Γ-point phonons, permittivity and Born charges with their ground state (23 atoms, 36 k-points, 6×6×6 k-mesh for the field's response in a reduced basis): 2.0 min on one H100 GPU.", "r²SCAN single point with band energies, 2 runs (23 atoms, 36 k-points): 33 s (bands at 56 k-points) and 51 s (bands at 30 k-points) on 4 vCPUs.", "r²SCAN single point with band energies (23 atoms, 36 k-points, bands at 70 k-points): 3 s on one H100 GPU.", "r²SCAN single point with band energies, 2 runs (23 atoms, 36 k-points): 6 s (bands at 30 k-points) and 12 s (bands at 23 k-points) on 16 vCPUs.", "Together these used 10 vCPU-minutes and 2.0 min of an H100."]}}